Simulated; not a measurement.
{"formula": "Li2CuBr4", "space_group": "C2/m", "property": "refractive index and optical absorption", "method": {"name": "r²SCAN by independent particles, moved to HSE06's gap, without excitons, local fields, phonons or spin–orbit coupling", "program": "dft", "known_error": "We have no test on magnets, and in our tests on 54 other crystals with direct gaps over 1.2 eV, it missed the refractive index measured below the gap by 3% on average."}, "notes": ["The onsets share the error of HSE06's gap. In our tests on 44 magnetic insulators of 3d metals, HSE06 missed the measured gap, mostly an edge of absorption, by 0.7 eV on average, and was usually too wide.", "The remaining notes are on the crystal's structure and ground state.", "r²SCAN can choose the wrong magnetic order, or give one to a crystal that really has none."], "caution": "Some of these results are doubtful; see the notes after them.", "structure": {"cell": {"a": 7.834, "b": 10.557, "c": 3.927, "beta": 93.78}, "sites": [["Li", "4e", 0.25, 0.25, 0], ["Cu", "2c", 0, 0, 0.5], ["Br", "4h", 0, 0.2348, 0.5], ["Br", "4i", 0.2403, 0, 0.9314]], "relaxed_in": "r²SCAN", "starting_structure": "a calculated one, made by putting other elements into a structure from the Materials Project or the Crystallography Open Database and relaxing it with the learned potential PET-OMat"}, "values": {"refractive_index_at_long_wavelengths": 1.99, "electronic_permittivity": 3.96, "refractive_index_at_589_nm": 2.21, "refractive_index_at_589_nm_by_polarisation": {"at 41° from c": 1.9, "along b": 2.32, "at 44° from a": 2.38}, "birefringence_at_long_wavelengths": 0.267, "birefringence_at_589_nm": 0.476, "abbe_number": null, "onset_of_direct_absorption_at_1_per_μm_eV": 2.36, "onset_above_band_gap_eV": 0.14, "onset_of_direct_absorption_at_10_per_μm_eV": 2.43, "direct_absorption_at_589_nm_per_μm": 0, "efficiency_of_an_ideal_solar_cell_0.5_μm_thick_by_direct_absorption_percent": 14.2}, "ground_state": {"method": "r²SCAN", "program": "dft", "energy_above_hull_meV_per_atom": 22, "magnetic_order": "antiferromagnetic"}, "notes_on_the_results": {"notes": ["Every transition is moved up by 1.38 eV, which makes the least direct gap 2.36 eV, as in HSE06. The band gap in HSE06 is 2.21 eV, and without phonons nothing is absorbed between the two.", "The transition across r²SCAN's least direct gap is weak: its Kane energy 2|p|²/m is 0.03 eV, as a mean over polarisations. No transition at that point up to 3.0 eV higher has a mean Kane energy of 1 eV. But absorption is strong just above that gap, so the transition across the least direct gap doesn't describe the edge.", "The polarisations' onsets lie close together: their spread, from where one reaches 1 per μm to where all do, is 0.03 eV.", "Up to 9 eV, the mean ε₂, smoothed by 0.1 eV, has peaks of 2.4 at 2.5 eV, 2.2 at 3.4 eV, 1.6 at 4.9 eV and 0.58 at 5.7 eV.", "The mean index doesn't rise from 656 nm to 486, where it is 2.13 and 2.05, so it has no Abbe number.", "Sunlight (AM1.5G) offers 10.4 mA/cm² above the band gap of 2.21 eV, of which a film 500 nm thick on a mirror, with no reflection at its front, absorbs 8.1 by direct transitions. With only the radiative loss of a perfect absorber with that gap, a film's efficiency would be 14.2%. That is as uncertain as the absorption near the edge.", "The shift exceeds the gap that it corrects, so the strength of the absorption near the edge is uncertain. Where that absorption is strong, the index is uncertain too, even at long wavelengths. In a magnet one shift for all transitions is crude, and those within an ion's own shell, which colour many such crystals, are missing.", "The remaining notes are on the crystal's structure and ground state.", "Without a U, the gap in r²SCAN of a compound with moments on an open d shell can be several times too narrow."]}, "run_times": {"this_property": ["HSE06 single point with band energies (14 atoms, 24 k-points, bands at 7 k-points, spin-polarised): 32 s on 16 vCPUs (Intel Xeon).", "r²SCAN single point with independent-particle optics (14 atoms, 120 k-points, 60-point k-mesh for the optics, 114 bands, k·p interpolation between the k-points, spin-polarised): 76 s on 16 vCPUs (Intel Xeon).", "r²SCAN single point with independent-particle optics (14 atoms, 120 k-points, 1 k-point for the optics, 21 empty bands, spin-polarised): 17 s on 16 vCPUs (Intel Xeon).", "Together these used 33 vCPU-minutes."]}}